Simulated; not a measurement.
{"subject": "rutile GeO₂ with Sb on 6.25% of the Ge sites (2.2×10²¹ cm⁻³)", "series": ["Dopants on 6.25% of the Ge sites of rutile GeO₂ (2.2×10²¹ cm⁻³)", "Sb on Ge in rutile GeO₂"], "host": {"name": "rutile GeO₂", "space_group": "P4_2/mnm", "conventional_vectors_ang": {"a": [4.412, 0.0, 0.0], "b": [0.0, 4.412, 0.0], "c": [0.0, 0.0, 2.87]}, "about": "Its lattice was relaxed beforehand in our DFT code, with r²SCAN.", "conduction_edge_at": "Γ", "valence_edge_at": "Γ"}, "cell": {"about": "One neutral dopant in a periodic cell with the undoped lattice, so the dopants form an ordered array, all of them substitutional, with no pairs, clusters or compensating defects. It doesn't show whether so much can be dissolved, or how much of it would be active in a real sample. In particular, one neutral dopant can't form a negative DX centre by taking another's electron.", "formula": "Ge15O32Sb", "nearest_dopants_apart_ang": 8.5, "vectors_ang": [[4.412, 4.412, 5.74], [-4.412, 4.412, -5.74], [-4.412, 4.412, 5.74]]}, "structure": {"method": "r²SCAN in VASP 6.6.1 (our patched build), on a k-mesh of 3×3×3, through Γ, with our own optimiser. PBEsol first relaxed 6 starts with no symmetry in a cell of 72 atoms: the dopant on its site, with its neighbours moved out or in, with a bond broken in either of two ways, and shaken. r²SCAN then relaxed the lowest few there, each with the symmetry that it nearly had, and the best once more with no symmetry and a bond stretched. The lowest, and up to three others that might be lower at this concentration, were then relaxed in this cell. A form with less symmetry is taken only if it's lower by about 0.03 eV. In r²SCAN, a dopant whose valence differs from the replaced atom's began with a moment, and unless one is given lost it, or was lower without it. A hybrid's own relaxation, which wasn't run, might trap a carrier that this leaves free.", "site": "Ge site, beside 6 O", "point_group": "mmm", "keeps_the_site's_symmetry": true, "dopant's_move_ang": 0.0, "bonds_ang": ["O 1.963", "O 1.963", "O 1.963", "O 1.963", "O 1.971", "O 1.971"], "the_replaced_atom's_bonds_ang": ["O 1.878", "O 1.878", "O 1.878", "O 1.878", "O 1.908", "O 1.908"], "atoms_near_the_dopant_ang": ["Sb 0.000 0.000 0.000", "O -0.884 0.884 1.514", "O -0.884 0.884 -1.514", "O 0.884 -0.884 1.514", "O 0.884 -0.884 -1.514", "O 1.394 1.394 0.000", "O -1.394 -1.394 0.000", "Ge 0.000 0.000 -2.920", "Ge 0.000 0.000 2.920", "O -3.042 1.332 0.000", "O -1.332 3.042 0.000", "O 1.332 -3.042 0.000", "O 3.042 -1.332 0.000", "O 1.342 1.342 -2.856", "O -1.342 -1.342 2.856", "O 1.342 1.342 2.856", "O -1.342 -1.342 -2.856", "Ge -2.230 2.230 1.443", "Ge -2.230 2.230 -1.443", "Ge 2.230 -2.230 1.443", "Ge 2.230 -2.230 -1.443", "Ge 2.242 2.242 1.449", "Ge -2.242 -2.242 1.449", "Ge -2.242 -2.242 -1.449", "Ge 2.242 2.242 -1.449", "O 0.871 3.559 1.434", "O 3.559 0.871 1.434", "O 0.871 3.559 -1.434", "O 3.559 0.871 -1.434", "O -3.559 -0.871 1.434", "O -0.871 -3.559 1.434", "O -3.559 -0.871 -1.434", "O -0.871 -3.559 -1.434"]}, "lattice_strain": {"method": "r²SCAN in VASP 6.6.1 (our patched build): the doped cell's stress, less the undoped cell's and corrected for the plane waves' cutoff and the forces left on its atoms, over the host's stiffness. This is the strain that would free the cell, to first order, averaged over the dopant's orientations. It includes the free carriers' own effect. The bands below are at the undoped lattice, and the gap's further change is the undoped host's under this strain, in r²SCAN.", "known_error": "Against measured lattices, for 17 dopants in Si, Ge, diamond, GaAs, GaSb and two oxides, the median error in the strain over the dopants' density was 0.25 Å³, or 9%, with every sign right, which passed our check. In those oxides, Nb's in SrTiO₃ was 1% too large, and Sn's in In₂O₃ 37% too small. It has no layered host.", "mean_linear_strain_percent": 1.022, "by_axis_percent": {"across c": 0.917, "along c": 1.231}, "linear_strain_over_the_dopants'_density_ang3": 4.57, "gap's_further_change_eV": -0.435}, "bands": {"method": "Each method is a self-consistent run in VASP 6.6.1 (our patched build) on the structure above, with a Gaussian smearing of 0.08 eV and no spin–orbit coupling. Our own script unfolds its orbitals by projecting them on the host's Bloch states. A doped cell's band edge is where most of the weight of the host's edge state has gone, so the dopant's own states may lie in the gap beyond it. Where the dopant splits degenerate states, an edge or valley is the mean of those that fold onto one k-point of the cell. Changes are from the same cell with no dopant, and an edge's own shift is against the mean potential at the cores of the host's atoms beyond the dopant's neighbours. A share on an atom is that of the weight within all the atoms' spheres. Carriers count as free where over half of their orbital (or 35%, if that gives a whole number of them) lies on the host's few states nearest the edge, or nearly all on its nearest dozen, and the edge itself holds some. Two filled orbitals that share one such state evenly count as one. The plane waves reach 430 eV, with the PAW files Ge_d_GW, O_GW and Sb_GW. The undoped host's Fermi surface for that many carriers comes from fine k-meshes of its primitive cell, in the same method, at 0 K, and gives the rigid bands' values. The unfolded band's shift and slope at one pair of k-points then give the values with the dopant, and those with the same carriers in a uniform background in its place. Those points lie away from the array's Bragg planes, on HSE06's surface for the nearest of 0.5, 1, 2 or 3 carriers in the cell. An ordered array also slows an orbital just by mixing in the host's states that it folds nearby, as a random alloy wouldn't. So the slope is divided by that which the same mixture of up to 14 of the nearest would have in the rigid bands. The Fermi level and the edges keep the array's repulsion between those states, except among nearly level ones, whose mean is taken. The optical mass is ne²/ε₀ωp², with ωp unscreened, so a measured plasma edge lies lower by about √ε∞. It has no enhancement by phonons. None of these functionals has the carriers' dynamical screening, which narrows a real doped crystal's gap, and only the hybrid has part of their exchange. The absorption edge is the lowest vertical transition that the carriers don't block, whether or not it's allowed, with no excitons or band tails. The band that holds no carriers is taken to shift as its edge does. The array folds host states near the conduction edge onto each other, and the dopant's self-consistent potential mixes them. The scattering potential is the root-mean-square matrix element between those that first become nearly level, about 1.89 eV from the edge and 0.90 Å⁻¹ apart, times the cell's volume. Where a second band is nearly level at the same wavevector, the mean includes the element with it too, which may be zero by symmetry. In the Born approximation the rate of scattering between them goes as its square. It isn't a mobility, and says nothing of scattering between other states. It's left out where the dopant mixes them strongly with further levels.", "known_error": "The masses missed our check against measured plasma energies: for 10 pairs of host and dopant, HSE06's median error was 32%, and the meta-GGAs' 19 to 34%. In HSE06, Mo in In₂O₃ got no mass, and counts as a miss. P in Ge was within 1%, Sn in In₂O₃ about 10% too light, C in GaAs 45% too heavy, and Nb in SrTiO₃ 65% too light. Two labs' masses for Al in ZnO themselves differ by a factor of 1.8. The rise of the absorption edge, or of the Fermi level over the valence edge, missed our check: for 10 donors in oxides and GaN, HSE06's was always above the measured one, by a median of 0.24 eV, or 82%, and the meta-GGAs' by 0.23 to 0.29 eV. It had the right order in 39 of the 41 pairs of one lab's samples that differ by over 0.05 eV. The gap's narrowing by carriers missed our check: for Si in β-Ga₂O₃ and Zn in GaAs, HSE06 gave only about 12% of that inferred from measurements, and the meta-GGAs about 5%. In our tests on F in ZnO and Al in Si, a cutoff of 620 eV with finer grids moved the meta-GGAs' change of gap, Fermi level and mass by at most 1%. For Al in 54 atoms of Si, a finer k-mesh moved HSE06's by 3%, 1% and under 1%. The array's shape matters. For 147 dopants in two shapes of cell, scaled to one concentration, r²SCAN's change of gap differed by a median of 0.012 eV (28% of it), and for one in ten by over 0.04 eV, or more than its own size. Between two shapes of cell, for 120 donors and acceptors in r²SCAN, the dopant's effect on the Fermi level differed by a median of 0.006 eV (2% of its depth), and for one in ten by over 0.04 eV (9%). Its effect on the mass differed by under 4% of the mass for nine in ten.", "HSE06, a screened hybrid": {"k_mesh": "2×2×2, shifted off Γ", "spin": "It was run without spin.", "outcome": "Each dopant gives 1 free electron to the host's conduction band, or 2.2×10²¹ cm⁻³.", "undoped_gap_eV": 3.719, "gap_change_eV": -0.26, "conduction_edge": {"shift_eV": -0.366, "weight_kept_percent": 98, "on_the_dopant_percent": 8.5}, "valence_edge": {"shift_eV": -0.106, "weight_kept_percent": 99, "on_the_dopant_percent": 0.0}, "free_electrons": {"with_the_dopant": {"fermi_level_above_the_conduction_edge_eV": 1.555, "fermi_level_above_the_valence_edge_eV": 5.013, "absorption_edge's_rise_eV": 1.594, "optical_mass_in_electron_masses": 0.517, "unscreened_plasma_energy_eV": 2.44}, "undoped_in_a_uniform_background": {"gap_change_eV": -0.178, "fermi_level_above_the_conduction_edge_eV": 1.657, "absorption_edge's_rise_eV": 1.779, "optical_mass_in_electron_masses": 0.51, "unscreened_plasma_energy_eV": 2.46}, "undoped_with_rigid_bands": {"fermi_level_above_the_conduction_edge_eV": 1.595, "absorption_edge's_rise_eV": 1.895, "optical_mass_in_electron_masses": 0.53, "optical_mass_by_axis": {"across c": 0.571, "along c": 0.464}, "unscreened_plasma_energy_eV": 2.41, "states_at_the_fermi_level_per_eV_cm3": 2.9e+21}}, "band_at_the_fermi_surface": {"slope_over_the_undoped_band's": 1.03, "with_only_the_seven_nearest_put_down_to_the_array": 0.98, "with_the_array's_own_slowing": 0.89, "weight_kept_percent": 86, "on_the_dopant_percent": 15.0, "mostly_in_its_shell": "s", "on_the_replaced_atom_when_undoped_percent": 3.4}, "scattering_potential_for_electrons_eV_ang3": 110.0}, "r²SCAN, a meta-GGA": {"k_mesh": "6×6×6, shifted off Γ", "spin": "It was run without spin.", "outcome": "Each dopant gives 1 free electron to the host's conduction band, or 2.2×10²¹ cm⁻³.", "undoped_gap_eV": 2.453, "gap_change_eV": -0.062, "conduction_edge": {"shift_eV": -0.166, "weight_kept_percent": 99, "on_the_dopant_percent": 7.7}, "valence_edge": {"shift_eV": -0.104, "weight_kept_percent": 98, "on_the_dopant_percent": 0.0}, "free_electrons": {"with_the_dopant": {"fermi_level_above_the_conduction_edge_eV": 1.495, "fermi_level_above_the_valence_edge_eV": 3.887, "absorption_edge's_rise_eV": 1.732, "optical_mass_in_electron_masses": 0.564, "unscreened_plasma_energy_eV": 2.34}, "undoped_in_a_uniform_background": {"gap_change_eV": 0.002, "fermi_level_above_the_conduction_edge_eV": 1.572, "absorption_edge's_rise_eV": 1.872, "optical_mass_in_electron_masses": 0.556, "unscreened_plasma_energy_eV": 2.36}, "undoped_with_rigid_bands": {"fermi_level_above_the_conduction_edge_eV": 1.567, "absorption_edge's_rise_eV": 1.865, "optical_mass_in_electron_masses": 0.557, "optical_mass_by_axis": {"across c": 0.597, "along c": 0.491}, "unscreened_plasma_energy_eV": 2.35, "states_at_the_fermi_level_per_eV_cm3": 3e+21}, "rigid_bands'_change_with_spin_orbit_coupling": {"fermi_level's_depth_eV": 0.0, "optical_mass_percent": 0}}, "band_at_the_fermi_surface": {"slope_over_the_undoped_band's": 0.99, "with_only_the_seven_nearest_put_down_to_the_array": 0.96, "with_the_array's_own_slowing": 0.89, "weight_kept_percent": 89, "on_the_dopant_percent": 13.0, "mostly_in_its_shell": "s", "on_the_replaced_atom_when_undoped_percent": 3.3}, "scattering_potential_for_electrons_eV_ang3": 84.0}, "TASK, a meta-GGA made for band gaps": {"k_mesh": "6×6×6, shifted off Γ", "spin": "It was run without spin.", "outcome": "Each dopant gives 1 free electron to the host's conduction band, or 2.2×10²¹ cm⁻³.", "undoped_gap_eV": 3.378, "gap_change_eV": -0.119, "conduction_edge": {"shift_eV": -0.224, "weight_kept_percent": 97, "on_the_dopant_percent": 9.2}, "valence_edge": {"shift_eV": -0.104, "weight_kept_percent": 99, "on_the_dopant_percent": 0.0}, "free_electrons": {"with_the_dopant": {"fermi_level_above_the_conduction_edge_eV": 1.382, "fermi_level_above_the_valence_edge_eV": 4.641, "absorption_edge's_rise_eV": 1.57, "optical_mass_in_electron_masses": 0.57, "unscreened_plasma_energy_eV": 2.33}, "undoped_in_a_uniform_background": {"gap_change_eV": -0.02, "fermi_level_above_the_conduction_edge_eV": 1.501, "absorption_edge's_rise_eV": 1.788, "optical_mass_in_electron_masses": 0.559, "unscreened_plasma_energy_eV": 2.35}, "undoped_with_rigid_bands": {"fermi_level_above_the_conduction_edge_eV": 1.492, "absorption_edge's_rise_eV": 1.8, "optical_mass_in_electron_masses": 0.561, "optical_mass_by_axis": {"across c": 0.595, "along c": 0.504}, "unscreened_plasma_energy_eV": 2.34, "states_at_the_fermi_level_per_eV_cm3": 3e+21}}, "band_at_the_fermi_surface": {"slope_over_the_undoped_band's": 0.98, "with_only_the_seven_nearest_put_down_to_the_array": 0.93, "with_the_array's_own_slowing": 0.82, "weight_kept_percent": 82, "on_the_dopant_percent": 18.0, "mostly_in_its_shell": "s", "on_the_replaced_atom_when_undoped_percent": 3.5}, "scattering_potential_for_electrons_eV_ang3": 110.0}, "LAK, a meta-GGA made for gaps and bonding": {"k_mesh": "6×6×6, shifted off Γ", "spin": "It was run without spin.", "outcome": "Each dopant gives 1 free electron to the host's conduction band, or 2.2×10²¹ cm⁻³.", "undoped_gap_eV": 2.866, "gap_change_eV": -0.058, "conduction_edge": {"shift_eV": -0.164, "weight_kept_percent": 98, "on_the_dopant_percent": 8.2}, "valence_edge": {"shift_eV": -0.107, "weight_kept_percent": 98, "on_the_dopant_percent": 0.0}, "free_electrons": {"with_the_dopant": {"fermi_level_above_the_conduction_edge_eV": 1.471, "fermi_level_above_the_valence_edge_eV": 4.28, "absorption_edge's_rise_eV": 1.713, "optical_mass_in_electron_masses": 0.559, "unscreened_plasma_energy_eV": 2.35}, "undoped_in_a_uniform_background": {"gap_change_eV": 0.006, "fermi_level_above_the_conduction_edge_eV": 1.55, "absorption_edge's_rise_eV": 1.856, "optical_mass_in_electron_masses": 0.551, "unscreened_plasma_energy_eV": 2.37}, "undoped_with_rigid_bands": {"fermi_level_above_the_conduction_edge_eV": 1.546, "absorption_edge's_rise_eV": 1.846, "optical_mass_in_electron_masses": 0.552, "optical_mass_by_axis": {"across c": 0.591, "along c": 0.488}, "unscreened_plasma_energy_eV": 2.36, "states_at_the_fermi_level_per_eV_cm3": 3e+21}}, "band_at_the_fermi_surface": {"slope_over_the_undoped_band's": 0.99, "with_only_the_seven_nearest_put_down_to_the_array": 0.95, "with_the_array's_own_slowing": 0.88, "weight_kept_percent": 89, "on_the_dopant_percent": 14.0, "mostly_in_its_shell": "s", "on_the_replaced_atom_when_undoped_percent": 3.4}, "scattering_potential_for_electrons_eV_ang3": 87.0}, "agreement": "The methods agree on the number of free carriers. At the undoped lattice the gap narrows in HSE06, r²SCAN, TASK and LAK. Against the rigid bands', the optical mass changes by no more than 8% in HSE06, r²SCAN, TASK and LAK."}, "run_times": ["PBEsol relaxation of a doped cell in VASP, 6 runs (72 atoms): 198 to 590 s each on 8 vCPUs (AMD EPYC, Intel Xeon).", "r²SCAN relaxation of a doped cell in VASP, 2 runs (72 atoms): 1,106 to 2,623 s each on 32 vCPUs (AMD EPYC, Intel Xeon).", "r²SCAN relaxation of a doped cell in VASP (48 atoms): 609 s on 16 vCPUs (AMD EPYC).", "r²SCAN bands of the doped cell in VASP (48 atoms): 783 s on 32 vCPUs (Intel Xeon).", "r²SCAN stress of the doped cell in VASP (48 atoms): 959 s on 32 vCPUs (AMD EPYC).", "r²SCAN stress of the undoped cell in VASP (48 atoms): 935 s on 32 vCPUs (AMD EPYC).", "r²SCAN bands of the undoped cell in VASP (48 atoms): 653 s on 32 vCPUs (AMD EPYC).", "r²SCAN bands of the undoped cell with carriers in a uniform background in VASP (48 atoms): 433 s on 32 vCPUs (Intel Xeon).", "TASK bands of the doped cell in VASP (48 atoms): 1,394 s on 32 vCPUs (AMD EPYC).", "TASK bands of the undoped cell in VASP (48 atoms): 643 s on 32 vCPUs (AMD EPYC).", "TASK bands of the undoped cell with carriers in a uniform background in VASP (48 atoms): 679 s on 32 vCPUs (AMD EPYC).", "LAK bands of the doped cell in VASP (48 atoms): 2,000 s on 32 vCPUs (Intel Xeon).", "LAK bands of the undoped cell in VASP (48 atoms): 522 s on 32 vCPUs (AMD EPYC).", "LAK bands of the undoped cell with carriers in a uniform background in VASP (48 atoms): 437 s on 32 vCPUs (Intel Xeon).", "HSE06 bands of the doped cell in VASP (48 atoms): 1,962 s on 32 vCPUs (AMD EPYC).", "HSE06 bands of the undoped cell in VASP (48 atoms): 1,216 s on 32 vCPUs (AMD EPYC).", "HSE06 bands of the undoped cell with carriers in a uniform background in VASP (48 atoms): 1,345 s on 32 vCPUs (Intel Xeon)."]}